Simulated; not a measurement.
{"formula": "La2Ir3ZnAl4", "space_group": "P-4m2", "property": "Bader charges", "method": {"name": "r²SCAN, with Bader's analysis of the density", "program": "our DFT code", "known_error": "In our tests on over 100 crystals, our DFT code's and VASP's mean charges of an element differed by 0.01 e in the median, and by about 0.3 e at most, in perchlorates, where our DFT code's match a calculation with all the electrons."}, "notes": ["Sites are numbered by element in the order of the structure's list, and are given only where an element's atoms differ by 0.05 e or more.", "A Bader charge is not an oxidation state: in a salt it's usually smaller, and in an alloy it also counts how the atoms share the space.", "Our own script averages the atoms' charges, and gives any maximum of the density on a bond between two like atoms of a non-metal or metalloid to those atoms.", "Electrons between the atoms, as in an electride, count as an atom's unless the density has a maximum there.", "The values leave out spin–orbit coupling."], "structure": {"cell": {"a": 4.225, "c": 10.699}, "sites": [["La", "2g", 0, 0.5, 0.252], ["Ir", "1a", 0, 0, 0], ["Ir", "2g", 0, 0.5, 0.6324], ["Zn", "1b", 0.5, 0.5, 0], ["Al", "1c", 0.5, 0.5, 0.5], ["Al", "1d", 0, 0, 0.5], ["Al", "2g", 0, 0.5, 0.8723]], "relaxed_in": "r²SCAN", "starting_structure": "a calculated one from the Alexandria database"}, "values": {"mean_charges_e": {"La": 1.57, "Ir": -3.08, "Zn": -0.65, "Al": 1.68}, "charges_of_unlike_sites_e": {"Ir1": -2.65, "Ir2": -3.29, "Al1": 1.83, "Al2": 1.83, "Al3": 1.54}, "mean_basin_volumes_Å3": {"La": 21.0, "Ir": 32.9, "Zn": 18.5, "Al": 7.9}}, "ground_state": {"method": "r²SCAN", "program": "our DFT code", "energy_above_hull_meV_per_atom": 69, "magnetic_order": "none"}, "run_times": {"this_property": ["Our DFT code, r²SCAN single point with Bader charges (10 atoms, 432 k-points): 52 s on 4 vCPUs (AMD EPYC)."]}}